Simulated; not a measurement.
{"material": "AlN with Sb on 16.7% of the cation sites, stress-free", "series": ["AlN with 8 X on cation sites, in a cell of 48 formula units, stress-free: the element X changes", "AlN with n Sb on cation sites, in a cell of 48 formula units, stress-free: the number n changes"], "method": "Plane-wave PAW DFT in our DFT code, with static nuclei, in a neutral periodic cell of 48 formula units, Al40Sb8N48. Structures were searched with the learned potential PET-MAD, which also proposed the steps, and relaxed on r²SCAN+rVV10's forces at the k-point (¼, ¼, ¼). Values in r²SCAN, PBEsol and LDA are each relaxed again in that functional, on its own lattice, and HSE06's are single points on the r²SCAN+rVV10 structures. Energies, gaps and charges are taken on four k-points that include Γ, after a search for lower electronic states, which also tries spin in the main method, and in the others if the gap is narrow. A gap is between the last filled and the first empty level there, a defect's included. The smooth cutoff is centred at 570 eV, or 510 eV in HSE06. The cell's size and c/a are free, and it keeps its hexagonal shape. The cations are in one fixed quasi-random arrangement. Coordinations are Hoppe's effective ones, with their weighted bond lengths. The dopants' and vacancies' sites aren't searched again in the reversed state, so it can differ in energy. Uniform reversal is a climbing elastic band on which the columns of atoms along c are held in step. The atoms are otherwise free. A barrier is its top over the starting state. That top wasn't tested for a second unstable direction, so a lower way may lie beside it. The polarisation is half the charge that a reversal moves along c, by Berry phases. Those phases, and the images' and the reversed state's energies, are at (¼, ¼, ¼). The steepest slope is the field along c at which the band's own path would run downhill throughout. Nothing is relaxed in a field, so it only estimates the intrinsic coercive field. Real films switch by nuclei and moving walls, at lower fields. The free path holds no atoms, and its barrier depends on the cell's size. It was searched with PET-MAD, on which its way between the saddles rests. The other methods have only the saddle that is highest in the main one.", "known_errors": ["The checks against measurements give mean differences, for r²SCAN+rVV10 unless another method is named. Our marks were set beforehand. A value's is in brackets, and changes between compositions or stresses have to be within 50% of their size, with 80% going the right way.", "The polarisation, against the remanent one of AlScN, AlBN, AlYN, AlGdN, GaScN and ZnMgO films: 7% off on 15 values (mark 10%); the changes are 37% off; 6 of 6 go the right way. This met our marks.", "The steepest slope of a uniform reversal's energy against its polarisation, in stress-free cells, against alloy films' coercive fields: 4.0 times as large on 9 values (mark 50%). This missed our marks. In clamped AlScN it's 6 times. Films switch by nuclei and moving walls.", "That slope's relative changes, against those of coercive fields: the changes are 39% off; 12 of 14 go the right way. This met our marks.", "Barriers have no measured values. Other dopants weren't checked, nor the effects of vacancies.", "VASP's r²SCAN+rVV10 differs by 1% on 6 barriers (of 228 meV per formula unit on average).", "In undoped crystals, on 24 barriers (of 409 meV per formula unit on average), the differences from the RPA are 3% for r²SCAN+rVV10, 4% for r²SCAN, 8% for PBEsol, 4% for LDA and 2% for HSE06.", "The free path is searched twice, the second time harder, and the lower sound one is kept. ", "Our DFT code warns that the Berry phases' mesh is coarse, but 2×2×4 k-points changed 7 polarisations by 0.2% at most.", "Another quasi-random arrangement of the dopants changed 12 uniform barriers by 4% on average, and 19 meV per formula unit at most."], "doubts": ["Some of these results are doubtful; see the notes after them."], "starting_state": {"r²SCAN+rVV10": {"a_A": 3.186, "c_A": 5.131, "c_over_a": 1.61, "mean_u": 0.3762, "least_and_most_buckling_of_a_column_A": [0.14, 0.95], "volume_per_cation_site_A3": 22.56, "by_element": {"Al": {"coordination": 4.0, "bond_A": 1.91, "bader_charge_e": 2.49}, "Sb": {"coordination": 3.3, "bond_A": 2.132, "bader_charge_e": 1.47}, "N": {"coordination": 3.7, "bond_A": 1.924, "bader_charge_e": -2.32}}}, "gap_eV": {"r²SCAN+rVV10": 0.72, "HSE06": 1.1}}, "uniform_reversal": {"by the layered hexagonal structure": {"motion": "Each buckled layer flattens, and buckles the other way.", "barrier_meV_per_formula_unit": null, "no_polarisation": {"r²SCAN+rVV10": "The Berry phase's branch couldn't be followed from one image to the next.", "r²SCAN": "The Berry phase's branch couldn't be followed from one image to the next.", "PBEsol": "The Berry phase's branch couldn't be followed from one image to the next.", "LDA": "The gap falls under 0.15 eV on this route."}, "reversed_state's_energy_meV_per_formula_unit": {"r²SCAN+rVV10": -6.9, "r²SCAN": -8.8, "PBEsol": -4.8, "LDA": -4.8}, "r²SCAN+rVV10": {"images": {"energy_meV_per_formula_unit": [0.0, 8.7, 34.0, 63.4, 106.2, 165.3, 228.5, 272.8, 285.2, 269.7, 234.6, 183.3, 124.5, 67.2, 31.0, 11.8, -6.9], "largest_force_left_eV_per_A": 0.98}}, "top": {"r²SCAN+rVV10": {"a_A": 3.415, "c_A": 4.316, "c_over_a": 1.264, "mean_u": 0.4831, "least_and_most_buckling_of_a_column_A": [0.0, 0.33], "volume_per_cation_site_A3": 21.79, "by_element": {"Al": {"coordination": 4.3, "bond_A": 1.952, "bader_charge_e": 2.51}, "Sb": {"coordination": 3.7, "bond_A": 2.142, "bader_charge_e": 1.54}, "N": {"coordination": 4.1, "bond_A": 1.966, "bader_charge_e": -2.35}}}, "gap_eV": {"r²SCAN+rVV10": 0.96, "HSE06": 1.41}}}}, "lowest_free_path_found": {"search": "PET-MAD relaxed 10 paths, towards 1 reversed state. The one that was kept, by its r²SCAN+rVV10 top, began as the route by the layered hexagonal structure, taken by single columns. It has 13 high summits in PET-MAD, of which r²SCAN+rVV10 refined 1.", "barrier_meV_per_formula_unit": {"r²SCAN+rVV10": 42.7, "HSE06": 39.9}, "PET-MAD": {"deepest_well_on_the_way_under_both_polar_states_meV_per_formula_unit": 26}, "r²SCAN+rVV10": {"barrier_eV_per_cell": 2.05, "columns_at_the_top": {"under a fifth of the way": 12, "on their way": 1, "over four fifths of the way": 11}}, "top": {"r²SCAN+rVV10": {"a_A": 3.166, "c_A": 5.296, "c_over_a": 1.673, "mean_u": 0.491, "least_and_most_buckling_of_a_column_A": [-0.85, 0.74], "volume_per_cation_site_A3": 22.98, "by_element": {"Al": {"coordination": 3.9, "bond_A": 1.905, "bader_charge_e": 2.49}, "Sb": {"coordination": 3.4, "bond_A": 2.108, "bader_charge_e": 1.48}, "N": {"coordination": 3.7, "bond_A": 1.919, "bader_charge_e": -2.32}}}, "gap_eV": {"r²SCAN+rVV10": 0.79, "HSE06": 1.22}}}, "changes": {"from": "AlN, stress-free", "the barrier on the lowest free path found, in meV per formula unit": {"r²SCAN+rVV10": -52.3, "HSE06": -52.1, "methods_agree_on_the_sign": "yes among these, but there is no value in r²SCAN, PBEsol and LDA"}}, "notes_on_the_results": {"doubts": ["A force of 0.36 eV/Å is left in the top of the route by the layered hexagonal structure, so its energy isn't given.", "In r²SCAN, the top of the route by the layered hexagonal structure didn't settle, so it has no value there.", "r²SCAN+rVV10 found no saddle near the free path's top, which was only relaxed across PET-MAD's path, and wasn't relaxed in other functionals.", "The free path's top lies at 1.30 eV a cell in PET-MAD and 2.06 in r²SCAN+rVV10, where an atom has moved 0.88 Å from the path. So the search is a poor guide here, and it wasn't tested that this saddle still joins the two states."]}, "run_times": ["one route's r²SCAN+rVV10 relaxations and elastic bands in our DFT code, with starts and steps from PET-MAD (96 atoms): 8,103 s on 8 vCPUs (AMD EPYC).", "a search for paths with PET-MAD, and its r²SCAN+rVV10 saddles in our DFT code, 2 runs (96 atoms): 2,682 to 5,398 s each on 16 vCPUs (AMD EPYC, Intel Xeon).", "r²SCAN+rVV10 single points in our DFT code, with a search for lower electronic states and Bader charges (96 atoms): 849 s on 8 vCPUs (AMD EPYC 9755).", "the phases, bands and saddle relaxed again in r²SCAN, in our DFT code, with steps from PET-MAD (96 atoms): 4,973 s on 8 vCPUs (AMD EPYC).", "r²SCAN single points in our DFT code, with a search for lower electronic states (96 atoms): 107 s on 8 vCPUs (Intel Xeon).", "the phases, bands and saddle relaxed again in PBEsol, in our DFT code, with steps from PET-MAD (96 atoms): 6,098 s on 8 vCPUs (Intel Xeon).", "PBEsol single points in our DFT code, with a search for lower electronic states (96 atoms): 86 s on 8 vCPUs (AMD EPYC).", "the phases, bands and saddle relaxed again in LDA, in our DFT code, with steps from PET-MAD (96 atoms): 3,690 s on 8 vCPUs (Intel Xeon).", "LDA single points in our DFT code, with a search for lower electronic states (96 atoms): 202 s on 8 vCPUs (Intel Xeon).", "HSE06 single points in our DFT code, with a search for lower electronic states (96 atoms): 2,515 s on 16 vCPUs (AMD EPYC).", "r²SCAN+rVV10 single points in our DFT code, with a search for lower electronic states and Berry phases (96 atoms): 2,656 s on 8 vCPUs (Intel Xeon).", "r²SCAN single points in our DFT code, with a search for lower electronic states and Berry phases (96 atoms): 1,572 s on 8 vCPUs (AMD EPYC).", "PBEsol single points in our DFT code, with a search for lower electronic states and Berry phases (96 atoms): 692 s on 8 vCPUs (AMD EPYC).", "LDA single points in our DFT code, with a search for lower electronic states and Berry phases (96 atoms): 666 s on 8 vCPUs (Intel Xeon)."]}